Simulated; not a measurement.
{"formula": "K3Cd16", "space_group": "P4/nnc", "property": "relaxed structure and formation energy", "method": {"name": "r²SCAN", "program": "dft", "known_error": "On alloys and other crystals with few anions or none in our tests, it missed measured formation enthalpies by 0.05 eV per atom and volumes by 1.5% on average. Its competing phases and elements may have used any of our builds. Put on one zero, their energies agreed within 0.13 meV per atom in nine of ten, but about one magnetic run in fifty ended in another state."}, "notes": ["A learned potential took the relaxation's first steps, and DFT finished it. No distortion of lower symmetry was looked for, except any that an order of spins or orbitals brings, so the crystal may be unstable against one.", "The hull is built from a list of measured and predicted phases of these elements, in the same method. Most of those were relaxed by a learned potential and then loosely by DFT, which in a few left the potential's cell as it was.", "The states at the Fermi level are averaged over about 0.1 eV.", "A label such as K1 counts that element's sites, in the structure's order.", "The formation energy is relative to bcc K and hcp Cd.", "Our list of phases has no other structure of this formula, so none was compared."], "values": {"formation_energy_eV_per_atom": -0.122, "energy_above_hull_meV_per_atom": 0, "cohesive_energy_eV_per_atom": 1.16, "band_gap_eV": 0.0, "states_at_fermi_level_per_eV_per_atom": 0.36, "unenhanced_sommerfeld_coefficient_mJ_per_K2_per_mol_of_atoms": 0.84, "density_g_per_cm3": 6.55, "volume_Å3_per_atom": 25.56, "magnetic_order": "none", "dimensions_of_bonding": 3, "is_polar": false, "nearest_neighbours_Å": {"Cd–Cd": 2.89, "K–Cd": 3.61}, "neighbours": {"K1": "16 Cd (8 at 3.62 and 8 at 4.03 Å) and 2 K at 3.85 Å", "K2": "12 Cd (4 at 3.61, 4 at 3.66 and 4 at 3.80 Å) and 2 K at 3.84 and 3.85 Å", "Cd1": "8 Cd at 2.89 to 3.11 Å and 3 K (1 at 3.61, 1 at 3.80 and 1 at 4.03 Å) [1 more Cd at 3.83 Å]", "Cd2": "8 Cd at 2.89 to 3.12 Å and 2 K at 3.62 and 3.66 Å"}, "lowest_mixture_of_other_formulas": [{"formula": "KCd13", "space_group": "Fm-3c", "share_of_atoms": 0.67, "formation_energy_eV_per_atom": -0.087, "structure_is_from": "the Materials Project"}, {"formula": "KCd2", "space_group": "P6_3/mmc", "share_of_atoms": 0.33, "formation_energy_eV_per_atom": -0.094, "structure_is_from": "Alexandria"}], "energy_above_that_mixture_meV_per_atom": -33}, "structure": {"origin_choice": 2, "cell": {"a": 9.17, "c": 11.55}, "sites": [["K", "2a", 0.25, 0.25, 0.25], ["K", "4e", 0.25, 0.25, 0.5837], ["Cd", "16k", 0.094, 0.6108, 0.5625], ["Cd", "16k", 0.0991, 0.6059, 0.3124]], "relaxed_in": "r²SCAN", "before_relaxation": {"source": "a calculated one from the Materials Project", "space_group": "P4/nnc", "origin_choice": 2, "cell": {"a": 9.132, "c": 11.667}, "sites": [["K", "2a", 0.25, 0.25, 0.25], ["K", "4e", 0.25, 0.25, 0.585], ["Cd", "16k", 0.0945, 0.6109, 0.5624], ["Cd", "16k", 0.0998, 0.6062, 0.3124]]}}, "notes_on_the_results": {"notes": ["The relaxed crystal is itself among the listed phases, one from the Materials Project, and the Materials Project or the COD lists a sample in its space group.", "No lower state came from starting with parallel spins."]}, "run_times": {"relaxation_and_ground_state": ["The learned potential PET-MAD, first guess at the structure, which DFT may not use (38 atoms): 16 s on 4 vCPUs (Intel Xeon).", "r²SCAN single point, 5 runs (38 atoms): from 16 s (36 k-points, light settings) to 71 s (96 k-points) on 16 vCPUs (Intel Xeon), summing to 3.2 min.", "r²SCAN relaxation (38 atoms, 54 k-points, 4 steps): 67 s on 16 vCPUs (Intel Xeon).", "r²SCAN single point with band energies (38 atoms, 54 k-points, bands at 46 k-points): 77 s on 16 vCPUs (Intel Xeon).", "Together these used 91 vCPU-minutes."]}}